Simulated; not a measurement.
{"formula": "Cm(H2PO2)3·H2O", "space_group": "P-1", "property": "electric field gradients and quadrupole couplings", "method": {"name": "r²SCAN+rVV10", "program": "dft", "known_error": "In our tests on 74 crystals, none a known magnet or with a U, 83 quadrupole couplings lay typically 10% from the measured ones, but small ones can be far off, and in four salts with nearly degenerate d orbitals Fe's Mössbauer splittings were mostly 1.6 to 3 times too large."}, "notes": ["The gradients are for atoms at rest. Vzz is the tensor's principal value of largest size. A coupling is the size of eQVzz/h, for the isotope's tabulated quadrupole moment Q (Stone, IAEA, INDC(NDS)-0833, 2021). A site's number counts its element's sites in the structure's order.", "Spin–orbit coupling is left out, which can move the gradients at and beside Cm. In our tests it moved some heavy elements' by next to nothing, and Bi's in Bi₂Se₃ by over half.", "The gradients are those of the magnetic state, whose order, uneven filling of the orbitals or slight distortion can give a site a gradient or an asymmetry that the structure's symmetry forbids. Where it makes a site's atoms differ, the largest is given. An NQR line leaves out the hyperfine field of that order, which would split it.", "Our tests had no ²H. Where water or a CH₃, NH₃ or NH₄ group turns, a measured coupling is an average, and can be far smaller.", "The remaining notes are on the crystal's structure and ground state.", "Nearly all the compounds of Cm from which the hull is built are copies of like elements' compounds, so a missing competing phase is likelier than usual.", "The gap in r²SCAN+rVV10 is typically 20 to 30% too narrow, by our tests.", "With spin–orbit coupling a gap in r²SCAN+rVV10 is usually too narrow, so it needn't be nearer the real one than the gap without.", "r²SCAN+rVV10 can choose the wrong magnetic order, or give one to a crystal that really has none."], "caution": "Some of these results are doubtful; see the notes after them.", "structure": {"cell": {"a": 7.025, "b": 7.883, "c": 8.62, "alpha": 110.35, "beta": 97.73, "gamma": 106.05}, "sites": [["Cm", "2i", 0.1501, 0.3145, 0.3741], ["H", "2i", 0.0582, 0.3575, 0.8849], ["H", "2i", 0.1694, 0.9934, 0.5435], ["H", "2i", 0.1882, 0.7868, 0.4647], ["H", "2i", 0.2326, 0.1714, 0.9196], ["H", "2i", 0.357, 0.6603, 0.9233], ["H", "2i", 0.3762, 0.8927, 0.8309], ["H", "2i", 0.4564, 0.8608, 0.2568], ["H", "2i", 0.4519, 0.5628, 0.1232], ["P", "2i", 0.0346, 0.1852, 0.9095], ["P", "2i", 0.3566, 0.697, 0.7745], ["P", "2i", 0.468, 0.6987, 0.2872], ["O", "2i", -0.0137, 0.2123, 0.0805], ["O", "2i", 0.1158, 0.9803, 0.2467], ["O", "2i", 0.1351, 0.8679, 0.5503], ["O", "2i", 0.1512, 0.5715, 0.6454], ["O", "2i", 0.2804, 0.6235, 0.3453], ["O", "2i", 0.3223, 0.2466, 0.599], ["O", "2i", 0.4608, 0.3335, 0.2891]], "relaxed_in": "r²SCAN+rVV10", "starting_structure": "a guess, made by putting other elements into another crystal's structure, with its cell estimated from like compounds, by learned potentials and a fit to DFT's volumes"}, "values": {"sites": {"Cm": {"Vzz_1e21_V_per_m2": null}, "H1": {"Vzz_1e21_V_per_m2": 1.6, "asymmetry": 0.03, "isotope": "2H", "quadrupole_coupling_size_MHz": 0.111, "highest_NQR_line_MHz": 0.084}, "H2": {"Vzz_1e21_V_per_m2": 3.62, "asymmetry": 0.11, "isotope": "2H", "quadrupole_coupling_size_MHz": 0.25, "highest_NQR_line_MHz": 0.195}, "H3": {"Vzz_1e21_V_per_m2": 3.2, "asymmetry": 0.15, "isotope": "2H", "quadrupole_coupling_size_MHz": 0.221, "highest_NQR_line_MHz": 0.174}, "H4": {"Vzz_1e21_V_per_m2": 1.63, "asymmetry": 0.02, "isotope": "2H", "quadrupole_coupling_size_MHz": 0.113, "highest_NQR_line_MHz": 0.085}, "H5": {"Vzz_1e21_V_per_m2": 1.68, "asymmetry": 0.02, "isotope": "2H", "quadrupole_coupling_size_MHz": 0.116, "highest_NQR_line_MHz": 0.088}, "H6": {"Vzz_1e21_V_per_m2": 1.68, "asymmetry": 0.01, "isotope": "2H", "quadrupole_coupling_size_MHz": 0.116, "highest_NQR_line_MHz": 0.087}, "H7": {"Vzz_1e21_V_per_m2": 1.6, "asymmetry": 0.03, "isotope": "2H", "quadrupole_coupling_size_MHz": 0.111, "highest_NQR_line_MHz": 0.084}, "H8": {"Vzz_1e21_V_per_m2": 1.64, "asymmetry": 0.01, "isotope": "2H", "quadrupole_coupling_size_MHz": 0.113, "highest_NQR_line_MHz": 0.085}, "P1": {"Vzz_1e21_V_per_m2": 0.97, "asymmetry": 0.36}, "P2": {"Vzz_1e21_V_per_m2": -1.55, "asymmetry": 0.61}, "P3": {"Vzz_1e21_V_per_m2": -0.61, "asymmetry": 0.83}, "O1": {"Vzz_1e21_V_per_m2": 8.28, "asymmetry": 0.31, "Vzz_axis": "towards a neighbouring P", "isotope": "17O", "quadrupole_coupling_size_MHz": 5.13, "highest_NQR_line_MHz": 1.51}, "O2": {"Vzz_1e21_V_per_m2": 8.04, "asymmetry": 0.09, "Vzz_axis": "towards a neighbouring P", "isotope": "17O", "quadrupole_coupling_size_MHz": 4.97, "highest_NQR_line_MHz": 1.49}, "O3": {"Vzz_1e21_V_per_m2": -13.2, "asymmetry": 0.76, "Vzz_axis": "at 88° to the line to its nearest atom, an H", "isotope": "17O", "quadrupole_coupling_size_MHz": 8.15, "highest_NQR_line_MHz": 2.25}, "O4": {"Vzz_1e21_V_per_m2": 8.36, "asymmetry": 0.45, "Vzz_axis": "towards a neighbouring P", "isotope": "17O", "quadrupole_coupling_size_MHz": 5.17, "highest_NQR_line_MHz": 1.5}, "O5": {"Vzz_1e21_V_per_m2": 7.9, "asymmetry": 0.07, "Vzz_axis": "towards a neighbouring P", "isotope": "17O", "quadrupole_coupling_size_MHz": 4.89, "highest_NQR_line_MHz": 1.47}, "O6": {"Vzz_1e21_V_per_m2": 8.19, "asymmetry": 0.24, "Vzz_axis": "towards a neighbouring P", "isotope": "17O", "quadrupole_coupling_size_MHz": 5.07, "highest_NQR_line_MHz": 1.5}, "O7": {"Vzz_1e21_V_per_m2": 8.54, "asymmetry": 0.21, "Vzz_axis": "towards a neighbouring P", "isotope": "17O", "quadrupole_coupling_size_MHz": 5.29, "highest_NQR_line_MHz": 1.57}}}, "ground_state": {"method": "r²SCAN+rVV10", "program": "dft", "energy_above_hull_meV_per_atom": 49, "magnetic_order": "ferromagnetic", "kind_of_order_is_decided_in_this_method": false}, "notes_on_the_results": {"notes": ["In 10²¹ V/m², Vzz comes out as +22.3 (asymmetry 0.29) at Cm. That isn't given as a value, since the f shell may be partly filled, and this calculation can't be relied on for which of its orbitals are filled.", "By Löwdin's projections, O3's p orbital along the axis of Vzz holds 1.92 electrons, and the two across it 1.56 each on average; O4's p orbital along the axis of Vzz holds 1.53 electrons, and the two across it 1.76 each on average; O7's p orbital along the axis of Vzz holds 1.53 electrons, and the two across it 1.77 each on average. These counts move charge from anions to cations, so they compare only between sites with like neighbours, and to about 0.03 electron. In our tests such counts followed large changes of a gradient, but not always those of about 10%.", "Where the asymmetry is near 1, Vzz's sign and axis say little.", "The remaining notes are on the crystal's structure and ground state.", "The magnetic order is undecided, since the lowest states are too close to rank with confidence.", "The gap depends on the order: in r²SCAN+rVV10 and on the same k-points, another state, with opposed spins and no net moment, has a gap that is 0.12 eV wider."]}, "run_times": {"this_property": ["r²SCAN+rVV10 single point with electric field gradients (38 atoms, 120 k-points, spin-polarised): 1.9 min on 16 vCPUs (Intel Xeon).", "r²SCAN+rVV10 single point (38 atoms, 120 k-points, spin-polarised): 2.7 min on 16 vCPUs (Intel Xeon).", "Together these used 72 vCPU-minutes."]}}